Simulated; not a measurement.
{"formula": "Ca2CoF6", "space_group": "P2_1/c", "property": "band gap", "method": {"name": "HSE06, without phonons or spin–orbit coupling", "program": "dft", "known_error": "In our tests on 44 magnetic insulators of 3d metals, HSE06 missed the measured gap, mostly an edge of absorption, by 0.7 eV on average, and was usually too wide."}, "notes": ["Excitations within a partly filled d shell can absorb light far below this gap.", "Coordinates of k are in the reciprocal axes of the conventional cell.", "The remaining notes are on the crystal's structure and ground state.", "r²SCAN+U can choose the wrong magnetic order, or give one to a crystal that really has none."], "caution": "The crystal's structure or ground state is in some doubt; see the notes after the results.", "values": {"band_gap_eV": 5.06, "gap_type": "direct", "valence_top_at": "zone-boundary point k = (0.5, 0, 0)", "conduction_bottom_at": "zone-boundary point k = (0.5, 0, 0)", "least_direct_gap_eV": 5.06, "sizes_of_the_largest_moments_within_atomic_spheres_μB": {"Co": 2.62}}, "structure": {"cell": {"a": 5.475, "b": 5.779, "c": 8.929, "beta": 118.87}, "sites": [["Ca", "4e", 0.3101, 0.0899, 0.7668], ["Co", "2a", 0, 0, 0], ["F", "4e", 0.0595, 0.085, 0.231], ["F", "4e", 0.2628, 0.7192, 0.0972], ["F", "4e", 0.3577, 0.1741, 0.056]], "relaxed_in": "r²SCAN+U (U = 2.3 eV on Co)", "starting_structure": "a calculated one from the Alexandria database"}, "ground_state": {"method": "r²SCAN+U", "program": "dft", "energy_above_hull_meV_per_atom": 81, "band_gap_eV": 3.91, "magnetic_order": "ferromagnetic", "kind_of_order_is_decided_in_this_method": false}, "notes_on_the_results": {"notes": ["Both edges belong to the minority spin.", "The remaining notes are on the crystal's structure and ground state.", "The magnetic order is undecided, since the lowest states are too close to rank with confidence."]}, "run_times": {"this_property": ["HSE06 single point with band energies (18 atoms, 24 k-points, bands at 4 k-points, spin-polarised): 67 s on 16 vCPUs (AMD EPYC)."]}}